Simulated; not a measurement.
{"formula": "Sc5Ag4Au", "space_group": "P4/mmm", "property": "plasma frequency and Fermi velocity", "method": {"name": "r²SCAN", "program": "The DFT code and BoltzTraP2 26.3.1", "known_error": "In our tests on 28 metals, its plasma frequencies missed the measured ones by 13% in the median and were mostly too high, most of all in the magnets Fe and FeSn, at 1.7 and 2.6 times the measured."}, "notes": ["BoltzTraP2 interpolated the bands from 693 irreducible k-points. The sums over the Fermi surface are at 300 K, without spin–orbit coupling. The plasma frequency is Drude's, unscreened. All electrons are taken to have one mean free path λ, which isn't calculated. Correlations that make electrons heavier are left out."], "values": {"plasma_frequency_eV": 5.07, "rms_fermi_velocity_1e5_m_per_s": 5.43, "resistivity_times_mean_free_path_1e-16_ohm_m2": 10.7, "lowest_plasma_frequency_eV": 4.68, "highest_plasma_frequency_eV": 5.26, "resistivity_times_mean_free_path_along_best_axis_1e-16_ohm_m2": 9.86, "resistivity_times_mean_free_path_along_worst_axis_1e-16_ohm_m2": 12.9}, "structure": {"cell": {"a": 3.41, "c": 17.041}, "sites": [["Sc", "1a", 0, 0, 0], ["Sc", "2g", 0, 0, 0.2011], ["Sc", "2g", 0, 0, 0.4027], ["Ag", "2h", 0.5, 0.5, 0.1], ["Ag", "2h", 0.5, 0.5, 0.3011], ["Au", "1d", 0.5, 0.5, 0.5]], "relaxed_in": "r²SCAN", "starting_structure": "a calculated one from the Alexandria database"}, "ground_state": {"method": "r²SCAN", "program": "dft", "energy_above_hull_meV_per_atom": 20, "magnetic_order": "none"}, "notes_on_the_results": {"notes": ["The plasma frequency is 5.26 eV in the ab plane and 4.68 along c, with a root mean square of 5.07. On their own k-mesh, these sums have 0.66 states per eV and atom at the Fermi level.", "The resistivity times λ is 9.86 × 10⁻¹⁶ Ω m² in the ab plane and 12.9 along c, with a harmonic mean of 10.7."]}, "run_times": {"this_property": ["r²SCAN single point with band energies (10 atoms, 256 k-points, bands at 56 k-points): 19 s on 4 vCPUs (AMD EPYC).", "r²SCAN single point with band energies, 6 runs (10 atoms, 256 k-points): from 12 s (bands at 126 k-points) to 22 s (bands at 320 k-points) on 16 vCPUs (AMD EPYC), summing to 1.8 min.", "BoltzTraP2, band interpolation and Boltzmann transport, 4 runs (10 atoms, 9 bands): from 8 s (56 irreducible k-points) to 9 s (693 irreducible k-points) on 4 vCPUs (AMD EPYC), summing to 33 s.", "Together these used 33 vCPU-minutes."]}}